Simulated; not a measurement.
{"formula": "C30H41KO6Si", "space_group": "R3m", "property": "refractive index and optical absorption", "method": {"name": "r²SCAN+rVV10 by independent particles, moved to HSE06's gap, without excitons, local fields, phonons or spin–orbit coupling", "program": "dft", "known_error": "In our tests on three crystals of molecules or rare-gas atoms the refractive index was 6 to 9% too high, partly because their relaxed cells are denser than the measured ones."}, "notes": ["The onsets rest on HSE06's gap, which is too narrow in such crystals, and leave out excitons, which lower a real edge and so take back much of that error, or reverse it. In our two tests, that gap lay 0.3 and 0.4 eV above the measured edge of absorption.", "Coordinates of k are in the reciprocal axes of the conventional cell.", "The remaining notes are on the crystal's structure and ground state.", "In a crystal of molecules, the gap in r²SCAN+rVV10 was typically 35 to 45% narrower than by G₀W₀ in our tests."], "caution": "Some of these results are doubtful; see the notes after them.", "structure": {"cell": {"a": 14.141, "c": 13.601}, "sites": [["K", "3a", 0, 0, 0.0002], ["H", "3a", 0, 0, 0.1959], ["H", "3a", 0, 0, 0.4301], ["H", "9b", 0.0848, 0.9152, 0.1541], ["H", "9b", 0.0891, 0.9109, 0.4679], ["H", "9b", 0.1854, 0.8146, 0.1476], ["H", "9b", 0.1905, 0.8095, 0.463], ["H", "9b", 0.2388, 0.7612, 0.3026], ["H", "18c", 0.0299, 0.4339, 0.2978], ["H", "18c", 0.0499, 0.2717, 0.8641], ["H", "18c", 0.0982, 0.3655, 0.9643], ["H", "18c", 0.1063, 0.3896, 0.7366], ["Si", "3a", 0, 0, 0.314], ["C", "9b", 0.0791, 0.9209, 0.3113], ["C", "9b", 0.1077, 0.8923, 0.2223], ["C", "9b", 0.1103, 0.8897, 0.3976], ["C", "9b", 0.1645, 0.8355, 0.2181], ["C", "9b", 0.1672, 0.8328, 0.3951], ["C", "9b", 0.1945, 0.8055, 0.3051], ["C", "18c", 0.0561, 0.2786, 0.9447], ["C", "18c", 0.1112, 0.3886, 0.656], ["O", "9b", 0.1139, 0.8861, 0.9807], ["O", "9b", 0.2223, 0.7777, 0.6257]], "relaxed_in": "r²SCAN+rVV10", "starting_structure": "a measured one from the Crystallography Open Database"}, "values": {"refractive_index_at_long_wavelengths": 1.63, "electronic_permittivity": 2.65, "refractive_index_at_589_nm": 1.66, "refractive_index_at_589_nm_by_polarisation": {"across c": 1.63, "along c": 1.71}, "birefringence_at_long_wavelengths": 0.067, "birefringence_at_589_nm": 0.075, "abbe_number": 30, "onset_of_direct_absorption_at_1_per_μm_eV": 4.54, "onset_above_band_gap_eV": 0.63, "onset_of_direct_absorption_at_10_per_μm_eV": 5.52, "direct_absorption_at_589_nm_per_μm": 0, "efficiency_of_an_ideal_solar_cell_0.5_μm_thick_by_direct_absorption_percent": 0.0}, "ground_state": {"method": "r²SCAN+rVV10", "program": "dft", "energy_above_hull_meV_per_atom": 255, "magnetic_order": "none"}, "notes_on_the_results": {"notes": ["Every transition is moved up by 0.85 eV, which makes the least direct gap 3.92 eV, as in HSE06. The band gap in HSE06 is 3.90 eV, and without phonons nothing is absorbed between the two.", "The transition across r²SCAN+rVV10's least direct gap, at the zone-boundary point k = (0.5, 0.5, 0), is forbidden or nearly so: its Kane energy 2|p|²/m is under 0.01 eV. The first transition at that point whose mean Kane energy is 1 eV or more lies 1.67 eV higher.", "Direct absorption that is under 1 per μm, but can still matter in a thick piece, begins at the least direct gap of 3.92 eV.", "Some polarisation reaches 1 per μm at 3.93 eV, but from 3.98 to 4.51 eV none does, and only at 4.57 eV do they all. By axis, it is first reached at 3.93 eV across c and 4.52 eV along c. In between, the strongest absorption falls back to 0.00 per μm, at 4.32 eV.", "Up to 11 eV, the mean ε₂, smoothed by 0.1 eV, has peaks of 0.20 at 4.6 eV and 4.1 at 5.9 eV.", "A weaker band lies below the main absorption, and the onset at 1 per μm may be either's."]}, "run_times": {"this_property": ["HSE06 single point (79 atoms, 2×2×2 k-mesh): 17 s on 16 vCPUs (AMD EPYC).", "r²SCAN+rVV10 single point with independent-particle optics (79 atoms, 3×3×3 k-mesh, 295 bands, k·p interpolation between the k-points): 77 s on 16 vCPUs (Intel Xeon).", "r²SCAN+rVV10 single point with independent-particle optics (79 atoms, 3×3×3 k-mesh, 1 k-point for the optics, 110 empty bands): 33 s on 16 vCPUs (AMD EPYC).", "Together these used 34 vCPU-minutes."]}}